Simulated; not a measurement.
{"formula": "La2Pt4SnSb3", "space_group": "P-4m2", "property": "Mössbauer parameters", "of": {"nucleus": "121Sb"}, "method": {"name": "r²SCAN", "program": "dft", "known_error": "In our tests its isomer shifts missed 16 measured ones by 0.5 mm/s on average, and its quadrupole couplings missed 83 measured ones of various elements, three of them Sb's, by 10% in the median."}, "notes": ["The parameters are for atoms at rest. Velocities are for the γ ray of 37.13 keV. The coupling is eQVzz, for the ground level's tabulated quadrupole moment Q of −543 mb (Stone, IAEA, INDC(NDS)-0833, 2021). A site's number counts its element's sites in the structure's order.", "The isomer shift is against InSb, from the density at the nucleus by a straight line that is fitted to the measured shifts of 16 sites. In our tests that line put InSb itself at +0.47 mm/s, and not at zero. How well it ranks similar crystals hasn't been tested.", "Spin–orbit coupling is left out, which can move the gradients at and beside Pt, Sn and Sb. In our tests it moved some heavy elements' by next to nothing, and Bi's in Bi₂Se₃ by over half.", "Where the asymmetry is near 1, the signs and Vzz's axis say little."], "values": {"sites": {"Sb1": {"isomer_shift_mm_per_s": 0.52, "quadrupole_coupling_mm_per_s": 5.4, "Vzz_1e21_V_per_m2": -12.3, "asymmetry": 0, "Vzz_axis": "along c"}, "Sb2": {"isomer_shift_mm_per_s": 2.02, "quadrupole_coupling_mm_per_s": 0.54, "Vzz_1e21_V_per_m2": -1.24, "asymmetry": 0.86, "Vzz_axis": "at right angles to c"}}, "mean_isomer_shift_mm_per_s": 1.52}, "structure": {"cell": {"a": 4.642, "c": 10.611}, "sites": [["La", "2g", 0, 0.5, 0.2368], ["Pt", "1a", 0, 0, 0], ["Pt", "1b", 0.5, 0.5, 0], ["Pt", "2g", 0, 0.5, 0.6266], ["Sn", "1c", 0.5, 0.5, 0.5], ["Sb", "1d", 0, 0, 0.5], ["Sb", "2g", 0, 0.5, 0.872]], "relaxed_in": "r²SCAN", "starting_structure": "a calculated one from the Alexandria database"}, "ground_state": {"method": "r²SCAN", "program": "dft", "energy_above_hull_meV_per_atom": 34, "magnetic_order": "none"}, "notes_on_the_results": {"notes": ["By Löwdin's projections, Sb1's valence shell holds 1.61 s and 3.36 p electrons, of which the p orbital along the axis of Vzz holds 1.24 electrons, and the two across it 1.06 each on average; Sb2's valence shell holds 1.55 s and 3.52 p electrons, of which the p orbital along the axis of Vzz holds 1.19 electrons, and the two across it 1.17 each on average. These counts move charge from anions to cations, so they compare only between sites with like neighbours, and to about 0.03 electron. In our tests an imbalance of under 0.2 electron followed the gradient poorly. In a few test crystals an s electron was worth about −19 mm/s of shift, and a p electron +1."]}, "run_times": {"this_property": ["r²SCAN single point with electric field gradients (10 atoms, 1,690 k-points): 28 s on 16 vCPUs (AMD EPYC).", "r²SCAN single point with electric field gradients (10 atoms, 784 k-points): 54 s on 4 vCPUs (AMD EPYC).", "r²SCAN single point (10 atoms, 384 k-points): 42 s on 4 vCPUs (AMD EPYC).", "Together these used 14 vCPU-minutes."]}}